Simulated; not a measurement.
{"formula": "RbAlF4", "space_group": "P4/mbm", "property": "relaxed structure and formation energy", "method": {"name": "r²SCAN", "program": "dft", "known_error": "On oxides and halides in our tests, it missed measured formation enthalpies by 0.07 eV per atom and volumes by 1% on average. Its competing phases and elements may have used any of our builds. Put on one zero, their energies agreed within 0.13 meV per atom in nine of ten, but about one magnetic run in fifty ended in another state."}, "notes": ["A learned potential took the relaxation's first steps, and DFT finished it. No distortion of lower symmetry was looked for, except any that an order of spins or orbitals brings, so the crystal may be unstable against one.", "The hull is built from a list of measured and predicted phases of these elements, in the same method. Most of those were relaxed by a learned potential and then loosely by DFT, which in a few left the potential's cell as it was.", "A label such as F1 counts that element's sites, in the structure's order.", "The formation energy is relative to bcc Rb, fcc Al and F₂ molecules.", "The gap of a halide in r²SCAN is typically 25 to 35% too narrow, by our tests."], "structure": {"cell": {"a": 5.112, "c": 6.287}, "sites": [["Rb", "2c", 0, 0.5, 0.5], ["Al", "2a", 0, 0, 0], ["F", "4e", 0, 0, 0.2804], ["F", "4g", 0.2054, 0.7054, 0]], "relaxed_in": "r²SCAN", "before_relaxation": {"source": "a measured one from the Crystallography Open Database", "space_group": "P4/mbm", "cell": {"a": 5.123, "c": 6.282}, "sites": [["Rb", "2c", 0, 0.5, 0.5], ["Al", "2a", 0, 0, 0], ["F", "4e", 0, 0, 0.2776], ["F", "4g", 0.2159, 0.7159, 0]]}}, "values": {"formation_energy_eV_per_atom": -3.653, "energy_above_hull_meV_per_atom": 0, "cohesive_energy_eV_per_atom": 4.96, "band_gap_eV": 8.19, "gap_is_direct": false, "least_direct_gap_eV": 8.31, "density_g_per_cm3": 3.81, "volume_Å3_per_atom": 13.69, "magnetic_order": "none", "dimensions_of_bonding": 3, "is_polar": false, "nearest_neighbours_Å": {"Al–F": 1.76, "Rb–F": 2.91}, "neighbours": {"Rb": "8 F at 2.91 Å [distorted RbF₈ cube; 4 more F at 3.48 Å]", "Al": "6 F (2 at 1.76 and 4 at 1.84 Å) [AlF₆ octahedron]", "F1": "1 Al at 1.76 Å and 4 Rb at 2.91 Å", "F2": "2 Al at 1.84 Å (160° apart)"}, "shortest_distances_of_other_pairs_Å": {"Rb–Rb": 3.61, "Al–Al": 3.61}, "lowest_mixture_of_other_formulas": [{"formula": "Rb2AlF5", "space_group": "P4/mmm", "share_of_atoms": 0.667, "formation_energy_eV_per_atom": -3.515, "structure_is_by_analogy": true}, {"formula": "AlF3", "space_group": "R-3c", "share_of_atoms": 0.333, "formation_energy_eV_per_atom": -3.87, "structure_is_from": "the Materials Project"}], "energy_above_that_mixture_meV_per_atom": -19}, "measured": ["Measured at an unlisted temperature: a = 5.123 Å and c = 6.282 Å (Bulou and Nouet, Journal of Physics C Solid State Physics, 1982; COD 1000455). The relaxed volume is 0.3% smaller. In the measured cell, the relaxed fractional coordinates put every atom within 0.08 Å of its measured place.", "Measured: volume 13.75 Å³/atom (diffraction).", "Measured: volume 13.74 Å³/atom (diffraction)."], "notes_on_the_results": {"notes": ["Through its 6 F, Al shares corners with 4 Al (Al–F–Al 160°). That count leaves out Rb.", "Another structure of this formula, a measured one (COD 1000456) in space group Pmmn, lies 1 meV per atom below the crystal, which counts as a tie, and has nearly the same volume.", "The relaxed crystal is itself among the listed phases, one from the Materials Project, and the Materials Project or the COD lists a sample in its space group.", "No moments survive from a start with parallel spins.", "The band gap is indirect, from Z to Γ. The least direct gap lies at Γ."]}, "run_times": {"relaxation_and_ground_state": ["r²SCAN single point, 2 runs (12 atoms): 14 s (64 k-points, spin-polarised) and 16 s (216 k-points) on 4 vCPUs.", "r²SCAN relaxation (12 atoms, 64 k-points, 6 steps): 5 s on 4 vCPUs (AMD EPYC 9R45).", "r²SCAN single point with band energies, 3 runs (12 atoms, 64 k-points): from 6 s (bands at 15 k-points) to 10 s (bands at 59 k-points) on 4 vCPUs, summing to 22 s.", "Together these used 3.8 vCPU-minutes."]}}